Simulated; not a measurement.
{"formula": "Hf2TaFe", "space_group": "P4/mmm", "property": "magnetic ordering temperature, exchange couplings and magnons", "method": {"name": "r²SCAN linear response, with a classical Monte Carlo", "program": "The DFT code and UppASD 6.0.2"}, "notes": ["The spins are turned slightly, with all the electrons free to relax, and the energy is mapped on E = −Σ J e·e over pairs of unit vectors, so a positive J favours parallel spins.", "The Curie–Weiss temperature is much rougher than an ordering temperature, and can have the wrong sign where couplings compete.", "A coupling's neighbours are the number of such pairs that an atom of its first site has, on average.", "The values leave out spin–orbit coupling.", "The remaining notes are on the crystal's structure and ground state.", "r²SCAN puts the magnetic metals Cr, Fe and Co too low in energy beside many of their compounds, so one that has been made can seem unstable, most of all where that element is among its competing phases.", "r²SCAN can give a metal moments that are too large, or that the real one lacks, and can choose the wrong order."], "caution": "Some of these results are doubtful; see the notes after them.", "values": {"curie_temperature_K": 344, "mean_field_temperature_K": 457, "curie_weiss_temperature_K": 457, "model_keeps_the_order": true, "magnon_bandwidth_meV": 353, "mean_spins_by_hirshfeld_partitioning_μB": {"Fe": 1.15}, "chief_couplings": [{"pair": "Fe–Fe", "distance_Å": 3.16, "neighbours": 4, "J_meV": 21.0}, {"pair": "Fe–Fe", "distance_Å": 4.47, "neighbours": 4, "J_meV": 0.8}, {"pair": "Fe–Fe", "distance_Å": 6.32, "neighbours": 4, "J_meV": 4.3}, {"pair": "Fe–Fe", "distance_Å": 7.15, "neighbours": 2, "J_meV": 4.6}]}, "structure": {"cell": {"a": 3.159, "c": 7.148}, "sites": [["Hf", "2g", 0, 0, 0.2835], ["Ta", "1c", 0.5, 0.5, 0], ["Fe", "1d", 0.5, 0.5, 0.5]], "relaxed_in": "r²SCAN", "starting_structure": "a calculated one from the Alexandria database"}, "ground_state": {"method": "r²SCAN", "program": "dft", "energy_above_hull_meV_per_atom": 119, "magnetic_order": "ferromagnetic"}, "notes_on_the_results": {"notes": ["In this calculation it is a metal. The moment on Hf (0.27 μB) counts as induced, and not as a spin. Induced moments are by Hirshfeld's partitioning. The spins of Fe are given the atoms' own moments, by Hirshfeld's partitioning, since the DFT code's figure for the moment that turns with each is much smaller, or of the other sign. The magnons depend on that choice, and are rough.", "All of one atom's couplings add up to: Fe +118 meV. The model fades them out between 12 and 24 Å, and each sum is of the faded ones, though the chief couplings are given whole.", "In the model this order is stable against every small turn, so no spiral, canting or other order lies lower.", "Moments this small change their size as they turn, which the model leaves out, so the temperatures may be wrong by a factor of two or more.", "The magnons are from linear spin-wave theory without anisotropy, and the stiffness D of ħω = Dq² is 1660 meV Å², the geometric mean of three principal values that run from 1400 to 1800. That is an exchange stiffness A of 5.0 pJ/m. The stiffness is for the crystal's own net moment, which is 0.46 times the sum of the model's spins. With the two so far apart, neither stiffness is given as a value. The higher magnons would be broadened by the electrons' spin flips. The model holds these small moments at a fixed size, so its magnons may be far off.", "The response is on a k-mesh of 1,694 points, with a smearing of 0.1 eV.", "A metal's distant couplings converge slowly. In our test on 142 metals of up to 16 atoms, by the force theorem, a k-mesh 1.5 times as fine, with the couplings faded out by 36 Å, changed the mean-field temperature by a median 1%. It changed those stiffnesses and magnon speeds that we would give as values by a median 3%, and one in ten by over 14%, and it reversed the order's stability against small turns in 9 of the metals."]}, "run_times": {"this_property": ["r²SCAN single point (4 atoms, 196 k-points, spin-polarised, light settings): 4 s on 4 vCPUs (AMD EPYC).", "r²SCAN single point with exchange couplings (4 atoms, 1,694 k-points, spin-polarised): 14 min on 4 vCPUs (Intel Xeon).", "UppASD, classical Heisenberg Monte Carlo temperature scan with the model's ground state and spin waves (1 spin and 415 couplings per cell, supercells of some thousands of spins): 6.0 min on 2 vCPUs (AMD EPYC).", "Together these used 69 vCPU-minutes."]}}